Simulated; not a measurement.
{"formula": "CaLa2Se4", "space_group": "Cmcm", "property": "refractive index and optical absorption", "method": {"name": "r²SCAN+rVV10 by independent particles, moved to HSE06's gap, without excitons, local fields, phonons or spin–orbit coupling", "program": "dft", "known_error": "In our tests on 54 crystals with direct gaps over 1.2 eV, it missed the refractive index measured below the gap by 3% on average, while Abbe numbers were about a quarter too high, and absorption near the edge was often only half the measured."}, "notes": ["r²SCAN+rVV10 misplaces the f levels of La, so the transitions from or to them are unreliable.", "The onsets share the error of HSE06's gap. In our tests on 150 semiconductors to which it gave 1 to 4 eV, HSE06 missed the measured gap by 0.3 eV on average, and was up to about 1 eV too narrow in ionic ones.", "Coordinates of k are in the reciprocal axes of the conventional cell.", "The remaining notes are on the crystal's structure and ground state.", "The gap in r²SCAN+rVV10 is typically 20 to 30% too narrow, by our tests."], "caution": "The crystal's structure or ground state is in some doubt; see the notes after the results.", "values": {"refractive_index_at_long_wavelengths": 2.49, "electronic_permittivity": 6.18, "refractive_index_at_589_nm": 2.71, "refractive_index_at_589_nm_by_polarisation": {"along a": 2.73, "along b": 2.74, "along c": 2.65}, "birefringence_at_long_wavelengths": 0.05, "birefringence_at_589_nm": 0.091, "abbe_number": null, "onset_of_direct_absorption_at_1_per_μm_eV": 2.52, "onset_above_band_gap_eV": 0.6, "onset_of_direct_absorption_at_10_per_μm_eV": 2.95, "direct_absorption_at_589_nm_per_μm": 0, "efficiency_of_an_ideal_solar_cell_0.5_μm_thick_by_direct_absorption_percent": 9.6}, "structure": {"cell": {"a": 4.211, "b": 14.071, "c": 14.222}, "sites": [["Ca", "4c", 0, 0.1158, 0.25], ["La", "8f", 0, 0.3663, 0.0742], ["Se", "4a", 0, 0, 0], ["Se", "4c", 0, 0.4736, 0.25], ["Se", "8f", 0, 0.2759, 0.6218]], "relaxed_in": "r²SCAN+rVV10", "starting_structure": "a calculated one from the Alexandria database"}, "ground_state": {"method": "r²SCAN+rVV10", "program": "dft", "energy_above_hull_meV_per_atom": 113, "magnetic_order": "none"}, "notes_on_the_results": {"notes": ["Every transition is moved up by 0.40 eV, which makes the least direct gap 2.05 eV, as in HSE06. The band gap in HSE06 is 1.92 eV, and without phonons nothing is absorbed between the two.", "The transition across r²SCAN+rVV10's least direct gap, at the zone-boundary point k = (0, 1, 0), is forbidden or nearly so: its Kane energy 2|p|²/m is under 0.01 eV. The first transition at that point whose mean Kane energy is 1 eV or more lies 0.91 eV higher.", "Direct absorption that is under 1 per μm, but can still matter in a thick piece, begins at the least direct gap of 2.05 eV.", "Some polarisation reaches 1 per μm at 2.48 eV, and at 2.73 eV all of them do, a spread of 0.25 eV. By axis, it is first reached at 2.64 eV along a, 2.48 eV along b and 2.73 eV along c.", "Up to 9 eV, the mean ε₂, smoothed by 0.1 eV, has peaks of 8.4 at 4.7 eV and 8.8 at 6.1 eV.", "The mean index rises by 0.2629 from 656 to 486 nm, for an Abbe number of 6.5, which doesn't count, since the crystal absorbs at or near those wavelengths.", "Sunlight (AM1.5G) offers 16.4 mA/cm² above the band gap of 1.92 eV, of which a film 500 nm thick on a mirror, with no reflection at its front, absorbs 6.5 by direct transitions. With only the radiative loss of a perfect absorber with that gap, a film's efficiency would be 9.6%.", "The remaining notes are on the crystal's structure and ground state.", "Another structure of this formula, one built by analogy with a form of SrLa₂Se₄, in space group I-42d, lies 108 meV per atom below the crystal."]}, "run_times": {"this_property": ["HSE06 single point with band energies (14 atoms, 24 k-points, bands at 3 k-points): 39 s on 16 vCPUs (Intel Xeon).", "r²SCAN+rVV10 single point with independent-particle optics (14 atoms, 48 k-points, 24-point k-mesh for the optics, 228 bands, k·p interpolation between the k-points): 1.8 min on 4 vCPUs (Intel Xeon).", "r²SCAN+rVV10 single point with independent-particle optics (14 atoms, 48 k-points, 1 k-point for the optics, 85 empty bands): 62 s on 4 vCPUs (Intel Xeon).", "Together these used 22 vCPU-minutes."]}}